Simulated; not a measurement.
{"material": "amorphous SiO₂/largely crystalline HfO₂ with an oxide layer of 50% Dy and 50% Lu", "family": "dipole layers between amorphous silica and largely crystalline hafnia", "design": {"dopant": "Lu", "codopant": "Dy", "share": 50}, "added_cations_1e14_per_cm2": {"Dy": 3.63, "Lu": 3.63}, "method": "Learned potentials made this structure. NEP89 quenched the two films, and PET-MAD relaxed them, and then, with every mass set to 25 u, melted the middle of the stack at 5000 K, held it at 3200 K for 4.5 ps, cooled it to 1400 K in 9 ps and then to 100 K, and relaxed it. r²SCAN in our DFT code at 500 eV (PAW, Γ point, dipole correction) then relaxed it for up to 12 steps, towards 0.12 eV/Å. Atoms tagged 0 stayed where the potentials put them, and those tagged 2 moved as one body. The undoped stacks' and crystalline oxides' values were calculated beforehand in our DFT code, with the same PAW files. A threshold shift is the vacuum step of a blank, which is the same stack with a layer of HfO₂, less this stack's. The learned potential is poor for open 4f shells, so it melted Y in place of Dy, and only the DFT relaxation tells the two apart. There Dy is trivalent, with its 4f electrons held in the core, so their levels are left out of the gap.", "check_against_measurements": "This method missed its check: for six elements, differences between mean shifts were 0.32 V off, where 0.25 was allowed and predicting no change gives 0.44. That supports a large change's direction, and not its size. The other quantities are unchecked. Measured with Dy alone, in other stacks: about −0.25 V from a 1 nm cap, of which an unknown share reached the interface (Van Elshocht et al., Journal of Vacuum Science and Technology B 27, 209, 2009). No measured shift was compared for Lu.", "limits": "There is no silicon channel, gate metal or fixed charge, and the layer was put at the interface by hand. The potentials have no explicit long-range electrostatics. PET-MAD's energies favour large dipoles more than r²SCAN's do, so it probably exaggerates differences between layers. The slab's free faces can set its gap. The melt's height is fixed by an assumed volume for each oxide, which the added thickness mostly repeats.", "note": "This is one small glass. Its step scatters from glass to glass by 0.6 to 1.2 V, depending on the layer, so only the mean of many is a prediction. A state's shares are as our DFT code divides it among the atoms, and another division would give other shares.", "caution": "Some of these results are doubtful; see the notes after them.", "zero_of_the_shifts": "The blank only adds HfO₂ to HfO₂, which should shift nothing, yet its vacuum step lies 0.26 ± 0.05 V from that of the stack with no layer, for an unknown cause. So the zero of these shifts is unsure by about that much, and those from the blank were mostly more negative than the measured ones.", "threshold_shift_of_all_cells_V": {"mean": -0.386, "standard_error": 0.072, "cells": 128, "mean_from_the_stack_with_no_layer": -0.121}, "r2SCAN": {"vacuum_step_hafnia_less_silica_eV": -1.593, "slab_gap_eV": 3.976, "highest_filled_state_shares": {"O": 0.89, "Si": 0.03, "Hf": 0.0, "Dy": 0.0, "Lu": 0.08}, "lowest_empty_state_shares": {"O": 0.4, "Si": 0.0, "Hf": 0.6, "Dy": 0.0, "Lu": 0.0}, "threshold_shift_V": -0.047, "largest_force_left_eV_per_angstrom": 0.071, "dopants": {"Dy": {"effective_coordination_number": 5.6, "oxygen_bond_angstrom": 2.262, "share_of_its_oxygens_on_Si": 0.33, "share_of_its_oxygens_on_Hf": 0.67}, "Lu": {"effective_coordination_number": 4.58, "oxygen_bond_angstrom": 2.162, "share_of_its_oxygens_on_Si": 0.62, "share_of_its_oxygens_on_Hf": 0.44}}, "Si_O_Si_bridges": 41, "oxygens_on_one_Si": 14, "O_O_bonds": 0}, "HSE06_on_that_structure": {"vacuum_step_hafnia_less_silica_eV": -1.732, "slab_gap_eV": 5.092}, "structure_from_the_learned_potentials": {"cell_angstrom": [10.5, 10.5, 29.0], "elements": "O O Si O Si O Si O O O O Si O Si O O Si O O O O O O Si O O O O Si O O O Si Si Si O O Si O O Si O Si O O Si Si O O Si O Si Si O Si Si O O O O O O O O O O O Si O O Si Si O O Hf Hf O O O Hf Hf O O O O Hf Hf O Hf O Hf Hf O O O O O O O Hf Hf O O O O O O O O O Hf Hf O O O Hf Hf O O Hf O Hf O O O O Hf O Hf Hf O Hf Hf O O O O O Hf O Hf O O O O Dy Dy O Lu O O O O Lu Dy O O O O O Lu Dy O Lu", "tags": "00001100111011010101000000110000100001011011001110101111010001100100101011122122111212212221211121221111211112211212122221222111222112221212122111111111111111111111", "positions_angstrom": [[2.664, 7.051, 7.501], [5.564, 3.476, 7.972], [6.219, 0.589, 7.002], [2.446, 10.055, 8.912], [4.456, 4.632, 11.846], [5.421, 1.411, 10.016], [6.163, 3.412, 6.472], [1.375, 8.033, 5.468], [5.793, 7.68, 12.277], [7.275, 6.751, 10.308], [9.586, 4.458, 14.107], [8.824, 4.387, 7.29], [3.475, 5.841, 12.081], [8.706, 2.677, 11.613], [7.292, 1.156, 8.114], [1.099, 5.339, 10.452], [5.41, 6.345, 5.978], [4.164, 7.217, 9.717], [6.736, 7.254, 5.669], [0.201, 10.151, 10.206], [0.376, 8.959, 7.72], [8.032, 5.595, 7.97], [9.531, 3.603, 8.53], [0.558, 3.048, 8.552], [3.46, 4.846, 8.551], [6.916, 9.828, 6.268], [4.363, 3.615, 13.158], [7.921, 2.435, 10.236], [0.179, 8.973, 6.121], [4.008, 6.889, 5.284], [3.392, 2.081, 8.573], [5.607, 4.732, 5.655], [0.709, 3.978, 11.208], [7.649, 8.38, 6.46], [3.836, 6.4, 8.428], [9.908, 4.815, 6.149], [5.872, 1.86, 6.005], [0.139, 0.038, 11.786], [5.21, 6.528, 7.577], [1.513, 7.941, 10.021], [8.265, 5.328, 14.212], [7.77, 8.082, 8.07], [6.758, 6.502, 11.82], [9.703, 6.955, 9.614], [9.162, 8.438, 5.822], [3.307, 0.58, 7.95], [8.198, 6.836, 9.016], [1.545, 0.278, 12.575], [9.591, 4.0, 11.436], [0.934, 4.253, 6.044], [1.439, 3.434, 12.536], [4.21, 3.451, 8.836], [7.009, 1.236, 9.72], [5.288, 1.296, 12.727], [1.081, 9.262, 9.153], [5.4, 0.428, 11.363], [0.987, 2.714, 5.422], [4.167, 3.576, 10.566], [1.383, 4.032, 7.573], [1.86, 5.415, 5.411], [4.829, 0.07, 7.698], [1.066, 2.842, 10.065], [9.722, 1.42, 11.9], [2.594, 0.757, 6.495], [7.766, 3.491, 6.49], [9.646, 9.527, 12.566], [0.278, 0.039, 5.615], [2.464, 6.873, 5.881], [6.035, 5.033, 11.761], [0.528, 1.597, 7.804], [0.47, 6.825, 10.635], [1.073, 1.298, 6.274], [8.348, 9.253, 15.145], [7.536, 3.546, 19.586], [8.237, 5.496, 19.51], [2.323, 8.691, 23.295], [0.852, 8.694, 21.901], [5.338, 2.923, 16.044], [8.823, 8.702, 21.694], [2.325, 1.689, 23.294], [9.176, 8.728, 19.6], [10.083, 0.031, 20.054], [7.503, 7.482, 19.258], [1.177, 10.442, 23.716], [7.545, 10.078, 19.722], [2.324, 5.187, 23.292], [10.24, 3.44, 22.179], [4.749, 3.463, 19.947], [7.577, 5.192, 23.279], [3.622, 6.94, 23.665], [4.987, 6.941, 22.189], [3.664, 1.478, 19.614], [3.621, 10.44, 23.67], [4.184, 10.221, 15.512], [4.178, 4.592, 17.732], [1.069, 3.791, 16.447], [8.824, 1.691, 21.697], [2.489, 2.005, 14.559], [0.856, 5.19, 21.896], [4.985, 10.441, 22.192], [3.768, 5.34, 19.537], [6.036, 9.113, 17.488], [4.932, 10.451, 20.084], [1.913, 5.6, 19.107], [3.569, 8.695, 21.709], [6.735, 1.097, 15.005], [9.865, 6.92, 20.128], [9.781, 1.152, 14.769], [6.848, 5.405, 17.91], [6.099, 8.692, 21.896], [4.988, 3.44, 22.189], [5.996, 3.612, 18.023], [10.202, 2.902, 19.571], [6.101, 1.689, 21.902], [6.765, 1.678, 18.053], [10.242, 6.941, 22.178], [5.919, 8.828, 19.464], [8.874, 6.944, 23.647], [6.431, 10.439, 23.714], [7.576, 8.692, 23.281], [8.827, 5.193, 21.694], [6.038, 2.857, 14.119], [1.177, 3.441, 23.716], [8.872, 10.444, 23.657], [3.573, 1.688, 21.708], [2.212, 0.214, 19.617], [9.827, 10.216, 16.219], [1.243, 0.584, 16.829], [7.579, 1.69, 23.285], [10.239, 10.444, 22.182], [3.621, 3.437, 23.665], [5.632, 0.474, 16.557], [0.77, 1.167, 18.732], [6.101, 5.192, 21.895], [6.432, 3.445, 23.71], [1.179, 6.938, 23.71], [4.85, 7.012, 19.963], [8.872, 3.443, 23.65], [0.652, 4.316, 18.328], [3.573, 5.187, 21.709], [8.262, 1.568, 19.43], [0.855, 1.692, 21.9], [6.433, 6.943, 23.709], [9.358, 1.029, 17.808], [4.121, 10.006, 11.404], [3.134, 2.92, 16.544], [8.098, 0.32, 13.497], [7.031, 0.058, 10.999], [2.218, 10.404, 14.992], [0.635, 8.991, 15.201], [7.72, 2.547, 12.877], [9.348, 8.695, 17.612], [0.371, 7.08, 12.192], [3.041, 1.95, 12.463], [9.846, 7.81, 13.889], [8.614, 6.499, 15.289], [8.042, 6.296, 12.853], [2.162, 2.73, 18.704], [6.918, 4.565, 14.588], [9.496, 5.31, 18.073], [3.818, 7.843, 11.541], [7.646, 7.538, 16.845], [4.206, 1.388, 17.713], [0.403, 2.964, 14.531]]}, "structure_after_r2SCAN": {"cell_angstrom": [10.5, 10.5, 29.0], "elements": "O O Si O Si O Si O O O O Si O Si O O Si O O O O O O Si O O O O Si O O O Si Si Si O O Si O O Si O Si O O Si Si O O Si O Si Si O Si Si O O O O O O O O O O O Si O O Si Si O O Hf Hf O O O Hf Hf O O O O Hf Hf O Hf O Hf Hf O O O O O O O Hf Hf O O O O O O O O O Hf Hf O O O Hf Hf O O Hf O Hf O O O O Hf O Hf Hf O Hf Hf O O O O O Hf O Hf O O O O Dy Dy O Lu O O O O Lu Dy O O O O O Lu Dy O Lu", "tags": "00001100111011010101000000110000100001011011001110101111010001100100101011122122111212212221211121221111211112211212122221222111222112221212122111111111111111111111", "positions_angstrom": [[2.664, 7.051, 7.501], [5.564, 3.476, 7.972], [6.219, 0.589, 7.002], [2.446, 10.055, 8.912], [4.335, 4.659, 11.829], [5.389, 1.491, 9.961], [6.163, 3.412, 6.472], [1.375, 8.033, 5.468], [5.697, 7.714, 12.246], [7.184, 6.746, 10.268], [9.419, 4.439, 14.021], [8.824, 4.387, 7.29], [3.361, 5.876, 12.058], [8.633, 2.728, 11.581], [7.292, 1.156, 8.114], [1.044, 5.368, 10.401], [5.41, 6.345, 5.978], [4.143, 7.206, 9.729], [6.736, 7.254, 5.669], [0.147, 10.195, 10.147], [0.376, 8.959, 7.72], [8.032, 5.595, 7.97], [9.531, 3.603, 8.53], [0.558, 3.048, 8.552], [3.46, 4.846, 8.551], [6.916, 9.828, 6.268], [4.222, 3.643, 13.137], [7.862, 2.491, 10.197], [0.179, 8.973, 6.121], [4.008, 6.889, 5.284], [3.392, 2.081, 8.573], [5.607, 4.732, 5.655], [0.638, 4.023, 11.171], [7.649, 8.38, 6.46], [3.836, 6.4, 8.428], [9.908, 4.815, 6.149], [5.872, 1.86, 6.005], [0.023, 0.054, 11.728], [5.21, 6.528, 7.577], [1.478, 7.978, 10.031], [8.126, 5.337, 14.161], [7.77, 8.082, 8.07], [6.642, 6.524, 11.77], [9.644, 6.995, 9.644], [9.162, 8.438, 5.822], [3.307, 0.58, 7.95], [8.159, 6.836, 9.016], [1.429, 0.262, 12.527], [9.522, 4.045, 11.376], [0.934, 4.253, 6.044], [1.339, 3.492, 12.513], [4.21, 3.451, 8.836], [6.976, 1.275, 9.7], [5.178, 1.343, 12.644], [1.062, 9.293, 9.144], [5.31, 0.486, 11.28], [0.987, 2.714, 5.422], [4.079, 3.58, 10.568], [1.383, 4.032, 7.573], [1.86, 5.415, 5.411], [4.829, 0.07, 7.698], [1.053, 2.86, 10.073], [9.644, 1.459, 11.845], [2.594, 0.757, 6.495], [7.766, 3.491, 6.49], [9.507, 9.53, 12.453], [0.278, 0.039, 5.615], [2.464, 6.873, 5.881], [5.909, 5.062, 11.737], [0.528, 1.597, 7.804], [0.429, 6.853, 10.626], [1.073, 1.298, 6.274], [8.145, 9.244, 14.996], [7.302, 3.541, 19.423], [8.001, 5.492, 19.339], [2.056, 8.671, 23.123], [0.586, 8.674, 21.73], [5.14, 2.896, 15.933], [8.557, 8.682, 21.522], [2.058, 1.669, 23.123], [8.931, 8.719, 19.436], [9.83, 0.022, 19.887], [7.263, 7.481, 19.081], [0.911, 10.422, 23.544], [7.298, 10.061, 19.57], [2.058, 5.167, 23.121], [9.974, 3.42, 22.008], [4.507, 3.446, 19.785], [7.311, 5.172, 23.107], [3.356, 6.92, 23.493], [4.72, 6.921, 22.017], [3.44, 1.462, 19.438], [3.354, 10.42, 23.498], [4.005, 10.193, 15.292], [3.968, 4.594, 17.582], [0.849, 3.795, 16.324], [8.557, 1.671, 21.525], [2.31, 2.004, 14.472], [0.589, 5.17, 21.724], [4.718, 10.421, 22.02], [3.523, 5.336, 19.375], [5.796, 9.128, 17.336], [4.682, 10.432, 19.915], [1.683, 5.628, 18.936], [3.303, 8.675, 21.537], [6.591, 1.106, 14.915], [9.611, 6.904, 19.957], [9.586, 1.129, 14.639], [6.624, 5.418, 17.747], [5.833, 8.672, 21.724], [4.722, 3.42, 22.017], [5.783, 3.617, 17.885], [9.972, 2.911, 19.449], [5.835, 1.669, 21.731], [6.492, 1.652, 17.942], [9.976, 6.921, 22.006], [5.675, 8.815, 19.303], [8.608, 6.924, 23.475], [6.165, 10.419, 23.542], [7.31, 8.672, 23.109], [8.561, 5.173, 21.522], [5.916, 2.878, 14.043], [0.91, 3.421, 23.544], [8.606, 10.424, 23.486], [3.307, 1.668, 21.537], [1.967, 0.224, 19.464], [9.608, 10.212, 16.098], [1.013, 0.602, 16.698], [7.312, 1.67, 23.113], [9.972, 10.424, 22.01], [3.355, 3.417, 23.493], [5.402, 0.477, 16.395], [0.534, 1.182, 18.595], [5.835, 5.172, 21.723], [6.166, 3.425, 23.538], [0.913, 6.918, 23.538], [4.612, 6.992, 19.792], [8.605, 3.423, 23.478], [0.432, 4.32, 18.192], [3.307, 5.167, 21.537], [8.007, 1.547, 19.283], [0.589, 1.672, 21.728], [6.167, 6.923, 23.537], [9.114, 1.043, 17.663], [4.039, 10.057, 11.289], [2.928, 2.948, 16.419], [7.925, 0.318, 13.375], [6.952, 0.097, 10.971], [2.01, 10.404, 14.87], [0.436, 8.986, 15.121], [7.615, 2.583, 12.815], [9.098, 8.689, 17.458], [0.361, 7.091, 12.188], [2.918, 1.979, 12.387], [9.692, 7.811, 13.8], [8.506, 6.502, 15.224], [7.921, 6.31, 12.802], [1.933, 2.741, 18.566], [6.772, 4.59, 14.55], [9.263, 5.27, 17.922], [3.706, 7.895, 11.522], [7.396, 7.549, 16.686], [3.931, 1.345, 17.524], [0.222, 2.935, 14.432]]}, "notes_on_the_results": {"known_limit": "Where our DFT code holds a lanthanide's 4f shell in the core, it uses pslibrary's PAW files with an added f projector. That projector was set by agreement with VASP, so a repeat in VASP isn't wholly independent. "}, "run_times": ["melt and quench of 2 cells with the learned potential PET-MAD, 64 runs (164 atoms): 3,044 to 5,144 s each on 4 vCPUs (AMD EPYC).", "r²SCAN relaxation in our DFT code, 128 runs (164 atoms): 127 to 1,263 s each on 16 vCPUs (AMD EPYC, Intel Xeon).", "HSE06 single point in our DFT code, 4 runs (164 atoms): 567 to 900 s each on 16 vCPUs (AMD EPYC)."]}